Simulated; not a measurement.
{"formula": "Y5Ge2O12", "space_group": "C2/m", "property": "surface energy and work function", "of": {"face": "(1 1 -2)", "termination": "O, with GeO4 at 0.31 Å, O at 0.65 Å and 5 Y at 1.08 Å beneath it as cut"}, "method": {"name": "r²SCAN on a slab", "program": "dft", "known_error": "In our r²SCAN tests on four faces of Fe and Ni, work functions were 0.25 to 1.0 eV too low, and Fe's mean surface energy matched measurement; other magnets' are untested."}, "notes": ["The slab was started in the crystal's magnetic order, and no other was tried at the face.", "The surface stress is rough: in our test on one face of a metal, it went from 0.8 to 1.9 N/m with the mesh and the thickness.", "The cut breaks 12.6 Y–O (2.29 to 2.37 Å) and 2.5 Ge–O (1.95 Å) bonds per nm², for the two new faces together.", "The slab is bare and stoichiometric. A learned potential (PET-OMat) chose its cut and starting positions, from which r²SCAN relaxed it. A reconstruction may have been missed, and no other thickness was tried.", "The remaining notes are on the crystal's structure and ground state.", "Without a U, r²SCAN can turn an insulating oxide or halide with moments into a metal.", "r²SCAN can give a metal moments that are too large, or that the real one lacks, and can choose the wrong order."], "caution": "The crystal's structure or ground state is in some doubt; see the notes after the results.", "values": {"surface_energy_J_per_m2": 0.88, "work_function_eV": 6.27, "tensile_surface_stress_averaged_over_directions_N_per_m": 1.8, "outer_atoms_move_out_from_slab_middle_A": {"O": -0.03}}, "structure": {"cell": {"a": 12.229, "b": 5.726, "c": 7.209, "beta": 107.13}, "sites": [["Y", "2a", 0, 0, 0], ["Y", "4i", 0.3059, 0, 0.1427], ["Y", "4i", 0.3061, 0, 0.6637], ["Ge", "4h", 0, 0.2453, 0.5], ["O", "4i", 0, 0, 0.6775], ["O", "4i", 0.4995, 0, 0.6786], ["O", "8j", 0.1531, 0.2495, 0.0757], ["O", "8j", 0.1591, 0.2595, 0.5802]], "relaxed_in": "r²SCAN", "starting_structure": "a calculated one from the Alexandria database", "slab": {"atoms": 76, "thickness_A": 12.2, "surface_cell": {"a": 6.75, "b": 11.71, "gamma": 90.1}}}, "ground_state": {"method": "r²SCAN", "program": "dft", "energy_above_hull_meV_per_atom": 36, "magnetic_order": "ferromagnetic", "kind_of_order_is_decided_in_this_method": false}, "notes_on_the_results": {"notes": ["The remaining notes are on the crystal's structure and ground state.", "The magnetic order is undecided, since no order with opposed spins was tried."]}, "run_times": {"this_property": ["The learned potential PET-OMat, first guess at the structure, which DFT may not use (19 atoms): 14 s on 4 vCPUs (AMD EPYC).", "The learned potential PET-OMat, screening and relaxations of candidate slabs, 3 runs (at most 96 atoms): from 1.9 min (1 face) to 5.6 min (14 faces) on 16 vCPUs (AMD EPYC), summing to 11 min.", "r²SCAN relaxation in a fixed cell, 3 runs (spin-polarised, cell with vacuum): from 2.3 min (38 atoms, 35 k-points, 6 steps) to 4.8 min (38 atoms, 49 k-points, 10 steps) on 16 vCPUs (AMD EPYC), summing to 11 min.", "r²SCAN single point, 6 runs (spin-polarised): from 62 s (19 atoms, 10×10×10 k-mesh) to 3.6 min (76 atoms, 40 k-points, cell with vacuum) on 16 vCPUs (AMD EPYC), summing to 12 min.", "r²SCAN single point with band energies (38 atoms, 80 k-points, bands at 22 k-points, spin-polarised, cell with vacuum): 3.6 min on 16 vCPUs (AMD EPYC).", "Together these used 10 vCPU-hours.", "These runs were for 3 cuts of its faces together."]}}